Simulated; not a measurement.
{"fragment": "CH3", "formula": "CH3", "covered_by": "(Cp)*, 5 in the cell, or 3.1 a nm²", "abbreviations": {"Cp": "cyclopentadienyl, C5H5"}, "face": "RuAl(100)", "about": "Part of a network of reactions for the thermal atomic layer deposition of RuAl on itself. The slab was cut from the crystal at rev-vdW-DF2's lattice (a = 2.993 Å), and is 8.8 Å thick, with its lowest 57% of atoms held and Al outermost. In rev-vdW-DF2 it had the lowest surface energy of 8 endings of 5 low-index faces that aren't polar, each in its smallest cell, at chemical potentials midway between those of the film's equilibria with its two neighbouring solids. In rev-vdW-DF2's tests of this slab with Cl, CO and an adatom, a finer k-mesh than the energies' moved an energy of adsorption by up to 0.02 eV (0.9%), a wider cell (where the site was the same) by 0.02 eV (0.9%), and more held layers by 0.02 eV (1.2%), where the percentages are of those energies' mean size.", "method": "Plane-wave PAW DFT in our DFT code. rev-vdW-DF2 made the structures and vibrations, from starts that learned potentials proposed, and r²SCAN+rVV10, optB88-vdW and RPBE are single points on those structures. optB88-vdW is close kin to rev-vdW-DF2, so their agreement shows little. RPBE has no dispersion, so it binds large fragments too weakly, to the slab and to each other. A star marks what is adsorbed. Energies are electronic, with no zero-point energy unless they say so. PET-MAD ran with D3 dispersion. The slab is Al72Ru54, with its lowest 72 atoms held, in a cell of 1.61 nm² by 27.5 Å, with a dipole correction. Its k-mesh is 2×2 shifted for structures and 3×3 for energies, which are extrapolated from a Gaussian smearing of 0.2 eV. Each energy had a search for lower electronic states. rev-vdW-DF2's also tested for a magnet, and the other methods have spin only where it found one. In a bond or a structure the slab's atoms are marked (s) and the layer's (l), and z is from the slab's highest atom under the layer alone. Atoms count as bonded within 1.22 times the sum of their covalent radii plus 0.1 Å, and hollows of different stacking aren't told apart. Wavenumbers are with the slab held still, so by the reduced mass the stretch of a bond to one of its atoms is too low, by up to about half where that atom is much the lighter. The layer is held still too, so the stretch of a heavy atom's bond to one of its light atoms can be several times too low. The layer's copies are spectators, and whatever the equation names is added to them. Every structure has that same count, which stay whole on the slab but are arranged anew, and its energy is taken against the layer alone, as its own search arranged it, which needn't be the lowest way. What is added can squeeze the spectators into the rest of a small cell, which can cost more than on a wide face at this coverage. Only a metal atom that is added, bare or in a complex, may bond to spectators, and not if one of its ligands is their like. Any other bond to one counts as another species, and so as another step. Whether such a layer would form, or last at a process's temperature, isn't tested here.", "the_layer_alone_in_rev-vdW-DF2": {"copies_by_their_bonds": {"C to 1 Al": 3, "C to 1 Al (×2)": 2}}, "known_errors": ["Against 9 binding energies of H, O and small molecules on Ru, Rh and Ir, derived from measurements, the mean absolute error was 0.33 eV (29% of the mean size) in rev-vdW-DF2, 0.49 (43%) in r²SCAN+rVV10, 0.33 (29%) in optB88-vdW and 0.29 (25%) in RPBE. In rev-vdW-DF2, all of them were too strong. RPBE's error is mostly that of NH₃ and two alkanes, which it binds too weakly or not at all. In rev-vdW-DF2, 7 differences between them of over 0.2 eV (0.61 on average) were 25% off, and 100% had the right sign. So rev-vdW-DF2 missed our pass mark (0.2 eV and 25%, with differences under 50% off and 85% right in sign). Trends between faces are barely tested. No measured case had a halogen, a precursor or a large ligand, or was on Mo or a compound.", "That check is of clean faces. Among spectators only two values were checked, water's binding among O on Ru and CO's barrier to burning among O on Rh (with 0.44 of a layer, against the measured 0.5), and the mean absolute error was 0.18 eV (20% of the mean size) in rev-vdW-DF2, 0.33 (37%) in r²SCAN+rVV10, 0.18 (21%) in optB88-vdW and 0.27 (30%) in RPBE. These are too few for a pass.", "A lower arrangement may exist. A fragment that is no step's reactant has seldom had such a start.", "Of 161 random states and tops on covered faces, a search twice as long from another seed found one lower by over 0.1 eV for 29 (18%), by 1.12 eV at most, and only a higher one for 25. It found one for 1 of the 2 that had none.", "In 14 random cases with no spin in the narrower cells, VASP's r²SCAN+rVV10 gave the saddles' heights over their two ends within 0.008 eV of this program's on average (1.0% of their mean size), and 0.04 eV at worst."], "search": "The learned potential PET-MAD relaxed 68 starts, and then 32 changes to the lowest. Some were set aside, as it bonded to a spectator (9 starts); a spectator broke up (5 starts). Another learned potential relaxed the lowest again. DFT relaxed 4 of the proposed structures.", "reaction": "CH3(g) → CH3*", "its_energy_eV": {"covered": {"rev-vdW-DF2": -2.01, "r²SCAN+rVV10": -1.83, "optB88-vdW": -2.01, "RPBE": -1.24, "range": "0.77 eV, 43% of their mean size (0.18 eV without RPBE)", "signs": "agree"}, "clean": {"rev-vdW-DF2": -2.35, "r²SCAN+rVV10": -2.12, "optB88-vdW": -2.38, "RPBE": -2.03}}, "rise_from_the_clean_face_eV": {"rev-vdW-DF2": 0.35, "r²SCAN+rVV10": 0.29, "optB88-vdW": 0.37, "RPBE": 0.8, "range": "0.51 eV, 113% of their mean size (0.08 eV without RPBE)", "signs": "agree"}, "in_rev-vdW-DF2": {"bonded": "C to 1 Al", "bonded_on_the_clean_face": "C to 1 Al", "bonds_to_the_slab_Å": {"C1–Al(s)": [2.03]}, "own_bonds_Å": {"C1–H2": 1.1, "C1–H3": 1.1, "C1–H4": 1.1}, "bader_charge_e": -0.77, "bader_charges_e": {"C1": -0.67, "H2": -0.03, "H3": -0.02, "H4": -0.04}, "work_function_eV": {"the_layer_alone": 4.07, "with_it": 4.13}, "to_the_nearest_spectators_Å": ["H4–H(l) 1.92", "H2–H(l) 1.93", "H4–H(l) 2.02"], "structure_Å": "C1 0.00 0.00 2.03; H2 -1.00 -0.08 2.50; H3 0.59 0.68 2.67; H4 0.45 -1.00 2.16; Al(s) -0.01 0.34 0.03; H(l) 0.29 -2.90 2.39; H(l) -1.82 1.65 2.24; H(l) 2.41 -0.69 2.52"}, "notes": ["Some of the clean face's values are from a cell of another width."], "run_times": ["a search for a fragment's layers with the learned potential PET-MAD (226 atoms): 6,252 s on 16 vCPUs (AMD EPYC).", "anneals by molecular dynamics, and relaxations with a learned potential, and not DFT (176 atoms): 105 s on one shared H100.", "relaxations with a learned potential, and not DFT, 2 runs (176 to 180 atoms): 3 to 4 s each on one shared H100.", "rev-vdW-DF2 relaxation of a slab in our DFT code, 8 runs (176 to 180 atoms): 233 to 2,704 s each on 16 vCPUs (AMD EPYC, Intel Xeon).", "rev-vdW-DF2 single point on a slab in our DFT code, with a search for lower electronic states, 3 runs (176 to 180 atoms): 47 to 567 s each on 16 vCPUs (AMD EPYC).", "a search for a fragment's poses with the learned potential PET-MAD (130 atoms): 152 s on 16 vCPUs (AMD EPYC).", "a search for a fragment's poses among spectators with the learned potential PET-MAD (180 atoms): 890 s on 16 vCPUs (Intel Xeon).", "r²SCAN+rVV10 single point on a slab in our DFT code, with a search for lower electronic states, 2 runs (176 to 180 atoms): 272 to 374 s each on 16 vCPUs (AMD EPYC).", "optB88-vdW single point on a slab in our DFT code, with a search for lower electronic states, 2 runs (176 to 180 atoms): 126 to 257 s each on 16 vCPUs (AMD EPYC, Intel Xeon).", "RPBE single point on a slab in our DFT code, with a search for lower electronic states, 2 runs (176 to 180 atoms): 76 to 84 s each on 16 vCPUs (AMD EPYC).", "rev-vdW-DF2 force constants of an adsorbate by finite differences in our DFT code (180 atoms): 670 s on 16 vCPUs (AMD EPYC)."]}